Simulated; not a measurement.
{"formula": "Y2Te3", "space_group": "Fddd", "property": "band gap", "method": {"name": "HSE06, without phonons or spin–orbit coupling, but for the values that name the coupling", "program": "dft", "known_error": "In our tests on 150 semiconductors to which it gave 1 to 4 eV, HSE06 missed the measured gap by 0.3 eV on average, and was up to about 1 eV too narrow in ionic ones."}, "notes": ["The change that spin–orbit coupling makes to the gap is from HSE06 made self-consistent with it.", "HSE06's band edges weren't searched for again with the coupling, so its gap with that may really be narrower.", "In our tests on 16 gaps under 4 eV, HSE06 with the coupling was 0.2 eV narrower than measured on average, and it can be 1 eV narrower in an ionic crystal.", "Coordinates of k are in the reciprocal axes of the conventional cell."], "caution": "The crystal's structure or ground state is in some doubt; see the notes after the results.", "values": {"band_gap_eV": 1.17, "gap_type": "direct", "valence_top_at": "Γ", "conduction_bottom_at": "Γ", "least_direct_gap_eV": 1.17, "band_gap_with_spin_orbit_eV": 0.85, "least_direct_gap_with_spin_orbit_eV": 0.85}, "structure": {"origin_choice": 2, "cell": {"a": 8.683, "b": 12.256, "c": 26.016}, "sites": [["Y", "16g", 0.125, 0.125, 0.042], ["Y", "16g", 0.125, 0.125, 0.3755], ["Te", "16e", 0.3774, 0.125, 0.125], ["Te", "32h", 0.1242, 0.3757, 0.2081]], "relaxed_in": "r²SCAN+rVV10", "starting_structure": "a calculated one from the Materials Project"}, "ground_state": {"method": "r²SCAN+rVV10", "program": "dft", "energy_above_hull_meV_per_atom": 0, "band_gap_eV": 0.87, "band_gap_with_spin_orbit_eV": 0.57, "magnetic_order": "none"}, "notes_on_the_results": {"notes": ["The conduction bands are as low at the zone-boundary point k = (0, 1, 0), to within 0.01 eV.", "The remaining notes are on the crystal's structure and ground state.", "The ground state's band edges weren't searched for again with spin–orbit coupling, so its gap with that may be too wide."]}, "run_times": {"this_property": ["HSE06 single point with band energies (20 atoms, 25 k-points, bands at 1 k-point): 47 s on 32 vCPUs (AMD EPYC).", "HSE06 single point with band energies (20 atoms, 9 k-points, bands at 1 k-point): 33 s on 16 vCPUs (AMD EPYC).", "HSE06+SOC single point with band energies (20 atoms, 9 k-points, bands at 1 k-point): 7.0 min on 8 vCPUs (AMD EPYC).", "Together these used 90 vCPU-minutes."]}}